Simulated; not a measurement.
{"formula": "PtCu3", "space_group": "Pm-3m", "property": "relaxed structure and ground state", "method": {"name": "PBE0", "program": "dft", "in_general": "The crystal is relaxed with density functional theory in a plane-wave PAW code, using PBE0, a hybrid functional with a quarter of exact exchange, with spin. DFT starts from a learned potential's guess (PET-MAD or PET-OMat) where that lies near the starting structure, and from the starting structure too where the guess goes far. A few collinear magnetic orders are tried wherever a moment survives, and the relaxation keeps the starting symmetry unless such an order lowers it. All this is at 0 K, for perfectly ordered crystals, without zero-point energy, spin–orbit coupling, a Hubbard U or long-range dispersion forces. Here r²SCAN relaxes each crystal first and searches its magnetic orders. PBE0 then relaxes it again on a coarser k-mesh, and its energy is corrected to the usual mesh by the change that r²SCAN shows between the two. In HSE06, where we tested it, that leaves an error of about 2 meV per atom in an insulator, and up to 20 in a metal. Where both functionals give a crystal no moments and a gap of over 0.15 eV, and r²SCAN shows that the coarser mesh displaces its structure, that is corrected in the same way."}, "notes": ["PBE0 began from r²SCAN's result, and ran on a coarser k-mesh. Its energy is corrected to the usual mesh by the change that r²SCAN shows between the two, which in a metal leaves it uncertain by 5 to 20 meV per atom."], "values": {"volume_Å3_per_atom": 12.78, "density_g_per_cm3": 12.53, "band_gap_eV": 0.0, "magnetic_order": "none"}, "structure": {"cell": {"a": 3.711}, "sites": [["Pt", "1a", 0, 0, 0], ["Cu", "3c", 0, 0.5, 0.5]], "relaxed_in": "PBE0", "starting_structure": "a calculated one from the Materials Project", "before_relaxation": {"space_group": "Pm-3m", "cell": {"a": 3.683}, "sites": [["Pt", "1a", 0, 0, 0], ["Cu", "3c", 0, 0.5, 0.5]]}}, "notes_on_the_results": {"notes": ["Relaxed PtCu₃: space group Pm-3m, 4 atoms in the primitive cell, 12.78 Å³ per atom, 12.53 g/cm³", "Neighbours: Pt has 12 Cu at 2.62 Å [cuboctahedron]. Cu has 4 Pt at 2.62 Å and 8 Cu at 2.62 Å [cuboctahedron]. The shortest Pt–Pt distance is 3.71 Å.", "Formation energy: −0.198 eV per atom, from fcc Pt (space group Fm-3m) and fcc Cu (space group Fm-3m).", "Magnetism: no moments. No lower state with moments came from a search in r²SCAN, or from a start with high spins in PBE0.", "r²SCAN had relaxed the crystal to 12.50 Å³ per atom.", "Band gap (PBE0): none, so it is a metal."]}, "run_times": {"this_calculation": ["r²SCAN single point, 6 runs (4 atoms): from 3 s (686 k-points, spin-polarised, light settings) to 16 s (256 k-points, spin-polarised) on 4 vCPUs, summing to 44 s.", "r²SCAN relaxation, 2 runs (4 atoms): 4 s (686 k-points, 4 steps) and 18 s (4,394 k-points, 2 steps) on 4 vCPUs (Intel Xeon).", "PBE0 single point, 3 runs (4 atoms, 500 k-points): from 32 s to 1.9 min (spin-polarised) on 16 vCPUs, summing to 3.6 min.", "PBE0 relaxation (4 atoms, 500 k-points, 4 steps): 1.7 min on 16 vCPUs (Intel Xeon).", "Together these used 90 vCPU-minutes."]}}